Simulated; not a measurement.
{"formula": "K2AgF3", "space_group": "Immm", "property": "spin–orbit splittings at the band edges", "method": {"name": "r²SCAN with spin–orbit coupling", "program": "dft", "known_error": "In our tests on 11 semiconductors with no atom heavier than tellurium, r²SCAN's split-off energies were typically 5% under the measured ones (in Carrier and Wei, arXiv:cond-mat/0403409), while its gaps are usually too narrow, and its spin splittings have had only one test against measurement (Sakano et al., arXiv:1205.3005)."}, "notes": ["The bands, and so the gap, were made self-consistent with spin–orbit coupling, with no atom moved.", "The crystal has an inversion, which with time reversal keeps every level twofold, so no band's spins are split.", "Coordinates of k are in the reciprocal axes of the conventional cell.", "The remaining notes are on the crystal's structure and ground state.", "r²SCAN puts Cu's and Ag's filled d levels too high, so such a compound's gap is typically 1 to 2 eV too narrow, and can close."], "structure": {"cell": {"a": 3.668, "b": 5.21, "c": 10.833}, "sites": [["K", "4i", 0, 0, 0.3336], ["Ag", "2a", 0, 0, 0], ["F", "2d", 0.5, 0, 0.5], ["F", "4j", 0.5, 0, 0.1537]], "relaxed_in": "r²SCAN", "starting_structure": "a calculated one from the Alexandria database"}, "values": {"r²SCAN_gap_without_the_coupling_eV": 2.68, "r²SCAN_gap_with_the_coupling_eV": 2.64, "valence_top_at": "near k = (0.47, 0.5, 0.17)", "conduction_bottom_at": "Γ", "valence_spin_splitting_meV": 0, "valence_spin_splitting_coefficient_α_eV_Å": 0, "conduction_spin_splitting_meV": 0, "conduction_spin_splitting_coefficient_α_eV_Å": 0}, "ground_state": {"method": "r²SCAN", "program": "dft", "energy_above_hull_meV_per_atom": 29, "magnetic_order": "none"}, "notes_on_the_results": {"notes": ["Without the coupling, neither edge is a threefold level that lies clear of the other bands, so no split-off energy is given."]}, "run_times": {"this_property": ["r²SCAN+SOC single point with band energies (6 atoms, 96 k-points, with a search for the band edges over many further k-points): 8 s on 16 vCPUs (Intel Xeon)."]}}